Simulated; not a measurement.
{"formula": "LuPd3", "space_group": "Pm-3m", "property": "relaxed structure and ground state", "method": {"name": "MS2", "program": "VASP 6.6.1", "in_general": "The crystal is relaxed with density functional theory in VASP, a plane-wave PAW code, using MS2, a meta-GGA functional, with spin. DFT starts from a learned potential's guess (PET-MAD or PET-OMat) where that lies near the starting structure, and from the starting structure too where the guess goes far. A few collinear magnetic orders are tried wherever a moment survives, and the relaxation keeps the starting symmetry unless such an order lowers it. All this is at 0 K, for perfectly ordered crystals, without zero-point energy, spin–orbit coupling, a Hubbard U or long-range dispersion forces. VASP gives the energies, forces and stresses, and our own optimiser moves the atoms and the cell, with the stress corrected for the finite cutoff. In our tests, runs on one structure settled in states up to 0.17 eV per atom apart, and volumes were up to 8% too small."}, "structure": {"cell": {"a": 4.029}, "sites": [["Lu", "1a", 0, 0, 0], ["Pd", "3c", 0, 0.5, 0.5]], "relaxed_in": "MS2", "starting_structure": "a measured one from the Crystallography Open Database", "before_relaxation": {"space_group": "Pm-3m", "cell": {"a": 4.029}, "sites": [["Lu", "1a", 0, 0, 0], ["Pd", "3c", 0, 0.5, 0.5]]}}, "values": {"volume_Å3_per_atom": 16.35, "density_g_per_cm3": 12.55, "formation_energy_eV_per_atom": -0.859, "band_gap_eV": 0.0, "magnetic_order": "none"}, "measured": ["Measured at an unlisted temperature: a = 4.029 Å (Erdmann and Keller, Journal of Solid State Chemistry 7, 40, 1973; COD 1523562). The relaxed volume is the same."], "notes_on_the_results": {"notes": ["Relaxed LuPd₃: space group Pm-3m, 4 atoms in the primitive cell, 16.35 Å³ per atom, 12.55 g/cm³", "Neighbours: Lu has 12 Pd at 2.85 Å [cuboctahedron]. Pd has 4 Lu at 2.85 Å and 8 Pd at 2.85 Å [cuboctahedron].", "Formation energy: −0.859 eV per atom, from hcp Lu (space group P6_3/mmc) and fcc Pd (space group Fm-3m, ferromagnetic in MS2, unlike the real metal).", "Magnetism: no moments. No lower state came from starting with parallel spins.", "Band gap (MS2): none, so it is a metal. The density of states at the Fermi level, averaged over about 0.1 eV, is 0.65 per eV per atom."]}, "run_times": {"this_calculation": ["VASP, MS2 single point, 3 runs (4 atoms, light settings): from 77 s (5×5×5 k-mesh, spin-polarised) to 3.2 min (500 k-points, spin-polarised) on 4 vCPUs, summing to 5.9 min.", "The learned potential PET-OMat, finite-difference Hessian to precondition DFT's relaxation, 2 runs (4 atoms): 8 to 10 s each on 4 vCPUs (AMD EPYC).", "VASP, MS2 relaxation (4 atoms, 500 k-points, 3 steps): 5.8 min on 4 vCPUs (AMD EPYC).", "VASP, MS2 relaxation (4 atoms, 13×13×13 k-mesh, 3 steps): 4.2 min on 16 vCPUs (AMD EPYC).", "VASP, MS2 single point with band energies (4 atoms, 686 k-points, bands at 78 k-points): 4.1 min on 4 vCPUs (AMD EPYC).", "Together these used 2.2 vCPU-hours."]}}